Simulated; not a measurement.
{"formula": "AsI3", "space_group": "R-3", "property": "band gap", "method": {"name": "HSE06, without phonons or spin–orbit coupling, but for the values that name the coupling", "program": "dft", "known_error": ""}, "notes": ["HSE06's band edges were sought on its k-mesh, at points where the ground state's bands lie at or near their edges, and where its own levels pointed to a narrower gap. So a place that symmetry doesn't fix is usually taken from those bands, and is only rough.", "The change that spin–orbit coupling makes to the gap is from HSE06 made self-consistent with it.", "Coordinates of k are in the reciprocal axes of the conventional cell."], "structure": {"cell": {"a": 7.156, "c": 20.42}, "sites": [["As", "6c", 0, 0, 0.1825], ["I", "18f", 0.0055, 0.325, 0.7495]], "relaxed_in": "r²SCAN+rVV10", "starting_structure": "a measured one from the Crystallography Open Database"}, "values": {"band_gap_eV": 2.83, "gap_type": "indirect", "valence_top_at": "near k = (0.19, −0.11, 0.67)", "conduction_bottom_at": "near k = (0.24, −0.1, 0.24)", "least_direct_gap_eV": 2.88, "least_direct_gap_at": "near k = (0.26, −0.11, 0.33)", "band_gap_with_spin_orbit_eV": 2.45, "least_direct_gap_with_spin_orbit_eV": 2.63}, "measured": ["Measured: band gap 2.31 eV (90 K, indirect, optical absorption).", "Measured: band gap 2.54 eV (single crystal, linear extrapolation to 0 K).", "Measured: band gap 2.08 eV (293 K, indirect, optical absorption)."], "ground_state": {"method": "r²SCAN+rVV10", "program": "dft", "energy_above_hull_meV_per_atom": 0, "band_gap_eV": 2.34, "band_gap_with_spin_orbit_eV": 2.0, "magnetic_order": "none"}, "notes_on_the_results": {"notes": ["At their nearest, the two edges' k-points lie 0.14 Å⁻¹ apart.", "The remaining notes are on the crystal's structure and ground state.", "Its volume ends 6% smaller than in the measured structure from which it began. The calculation leaves out thermal and zero-point expansion."]}, "run_times": {"this_property": ["HSE06 single point with band energies (8 atoms, 50 k-points, bands at 5 k-points): 25 s on 16 vCPUs (AMD EPYC).", "HSE06 single point with band energies (8 atoms, 16 k-points, bands at 4 k-points): 14 s on 16 vCPUs (AMD EPYC).", "HSE06+SOC single point with band energies (8 atoms, 16 k-points, bands at 4 k-points): 1.7 min on 16 vCPUs (AMD EPYC).", "Together these used 38 vCPU-minutes."]}}